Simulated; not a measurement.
{"formula": "Bi2NpMoO8", "space_group": "C2/m", "property": "Mössbauer parameters", "of": {"nucleus": "237Np"}, "method": {"name": "r²SCAN", "program": "dft", "known_error": "In our tests its isomer shifts missed 6 measured ones by 6 mm/s on average, of a range of 92."}, "notes": ["The parameters are for atoms at rest. They are calculated with harder PAW data than usual. Velocities are for the γ ray of 59.54 keV. They are calculated without the U, on the structure and in the magnetic order that r²SCAN+U gave. The coupling is eQVzz, for the ground level's tabulated quadrupole moment Q of +3886 mb (Stone, IAEA, INDC(NDS)-0833, 2021).", "The isomer shift is against NpAl₂, from the density at the nucleus by a straight line that is fitted to the measured shifts of 6 sites. So few sites, of which only one is in a metal, make the known error itself unsure. The one of Np(VI) was missed by 16 mm/s when it was left out of the fit. We haven't compared this nucleus's calculated couplings with measured ones.", "Spin–orbit coupling is left out, which can move the gradients at and beside Bi and Np. In our tests it moved some heavy elements' by next to nothing, and Bi's in Bi₂Se₃ by over half.", "The gradients are those of the magnetic state, whose order, uneven filling of the orbitals or slight distortion can give a site a gradient or an asymmetry that the structure's symmetry forbids.", "The remaining notes are on the crystal's structure and ground state.", "The ground state's moments on neptunium are the spins alone, without the orbital moments that spin–orbit coupling brings. The real moments on neptunium, and their order, may be quite different, or they may vanish.", "The gap in r²SCAN+U may be too narrow, but a U on Mo or W can also open a gap in a crystal that is really a metal.", "r²SCAN+U can choose the wrong magnetic order, or give one to a crystal that really has none."], "caution": "The crystal's structure or ground state is in some doubt; see the notes after the results.", "structure": {"cell": {"a": 7.357, "b": 7.157, "c": 6.802, "beta": 91.98}, "sites": [["Bi", "4i", 0.4868, 0, 0.737], ["Np", "2a", 0, 0, 0], ["Mo", "2c", 0, 0, 0.5], ["O", "4g", 0, 0.2725, 0], ["O", "4h", 0, 0.2821, 0.5], ["O", "4i", 0.1701, 0, 0.2489], ["O", "4i", 0.1813, 0, 0.7327]], "relaxed_in": "r²SCAN+U (U = 1 eV on Np and 2.7 eV on Mo)", "starting_structure": "a calculated one from the Alexandria database"}, "values": {"sites": {"Np": {"isomer_shift_mm_per_s": -50, "quadrupole_coupling_mm_per_s": null}}}, "ground_state": {"method": "r²SCAN+U", "program": "dft", "energy_above_hull_meV_per_atom": 225, "magnetic_order": "ferromagnetic"}, "notes_on_the_results": {"notes": ["At Np the calculation gives a quadrupole coupling eQVzz of ±100.68 mm/s, from Vzz = ±51.5 and η = 0.98, with Vzz in 10²¹ V/m².", "No quadrupole coupling is given as a value, since the f shell may be partly filled, and this calculation can't be relied on for which of its orbitals are filled.", "No hyperfine field is given, since at Np it usually comes mostly from the 5f electrons' orbital moment, which needs spin–orbit coupling.", "The remaining notes are on the crystal's structure and ground state.", "The crystal's relaxation began in space group Cmmm with 12 atoms in the primitive cell, and didn't keep that symmetry.", "The electrons with a U may settle in several states, and this is the lowest that a search found in this cell. An order of f orbitals can distort a crystal far more here than it really does."]}, "run_times": {"this_property": ["r²SCAN single point (12 atoms, 60 k-points, spin-polarised): 12 s on 4 vCPUs (AMD EPYC).", "r²SCAN single point (12 atoms, 216 k-points, spin-polarised): 12 s on 16 vCPUs (AMD EPYC).", "r²SCAN single point with electric field gradients (12 atoms, 216 k-points, spin-polarised, 800 eV cutoff): 3.7 min on 16 vCPUs (Intel Xeon).", "Together these used 63 vCPU-minutes."]}}